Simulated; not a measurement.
{"formula": "Cu3Mo2O8(OH)2", "space_group": "P-1", "property": "Bader charges", "method": {"name": "r²SCAN+U (U = 3 eV on Cu and 2.7 eV on Mo), with Bader's analysis of the density", "program": "our DFT code", "known_error": "In our tests on over 100 crystals, our DFT code's and VASP's mean charges of an element differed by 0.01 e in the median, and by about 0.3 e at most, in perchlorates, where our DFT code's match a calculation with all the electrons."}, "notes": ["Sites are numbered by element in the order of the structure's list, and are given only where an element's atoms differ by 0.05 e or more.", "A Bader charge is not an oxidation state: in a salt it's usually smaller, and in an alloy it also counts how the atoms share the space.", "Our own script averages the atoms' charges, and gives any maximum of the density on a bond between two like atoms of a non-metal or metalloid to those atoms.", "The remaining notes are on the crystal's structure and ground state.", "In our tests on ten oxides and oxychlorides of divalent Cu, the gap in r²SCAN with a U missed measured ones by 0.4 eV on average, and was from 1.0 too narrow to 0.4 too wide.", "r²SCAN+U can choose the wrong magnetic order, or give one to a crystal that really has none."], "caution": "The crystal's structure or ground state is in some doubt; see the notes after the results.", "values": {"mean_charges_e": {"Cu": 1.33, "Mo": 2.77, "O": -1.07, "H": 0.62}, "charges_of_unlike_sites_e": {"O1": -1.07, "O2": -1.18, "O3": -1.03, "O4": -1.04, "O5": -1.06}, "mean_basin_volumes_Å3": {"Cu": 9.3, "Mo": 11.1, "O": 15.3, "H": 2.1}}, "structure": {"cell": {"a": 5.377, "b": 5.595, "c": 7.577, "alpha": 103.56, "beta": 106.25, "gamma": 97.58}, "sites": [["Cu", "1a", 0, 0, 0], ["Cu", "2i", 0.2186, 0.5851, 0.1913], ["Mo", "2i", 0.3204, 0.7784, 0.692], ["O", "2i", 0.0374, 0.7893, 0.7715], ["O", "2i", 0.1101, 0.3192, 0.9397], ["O", "2i", 0.2232, 0.7619, 0.4472], ["O", "2i", 0.4345, 0.9516, 0.1724], ["O", "2i", 0.442, 0.5066, 0.7278], ["H", "2i", 0.2343, 0.3197, 0.8679]], "relaxed_in": "r²SCAN+U (U = 3 eV on Cu and 2.7 eV on Mo)", "starting_structure": "a measured one from the Crystallography Open Database"}, "ground_state": {"method": "r²SCAN+U", "program": "our DFT code", "energy_above_hull_meV_per_atom": 0, "magnetic_order": "ferromagnetic", "kind_of_order_is_decided_in_this_method": false}, "notes_on_the_results": {"notes": ["The remaining notes are on the crystal's structure and ground state.", "The magnetic order is undecided, since the lowest states are too close to rank with confidence.", "The gap depends on the order: in r²SCAN+U and on the same k-points, another state, with opposed spins and no net moment, has a gap that is 0.07 eV wider."]}, "run_times": {"this_property": ["Our DFT code, r²SCAN+U single point with Bader charges (17 atoms, 240 k-points, spin-polarised): 71 s on 16 vCPUs (AMD EPYC)."]}}